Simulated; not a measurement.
{"formula": "YPd2Sn", "space_group": "P2_1/m", "property": "Bader charges", "method": {"name": "r²SCAN, with Bader's analysis of the density", "program": "our DFT code", "known_error": "In our tests on over 100 crystals, our DFT code's and VASP's mean charges of an element differed by 0.01 e in the median, and by about 0.3 e at most, in perchlorates, where our DFT code's match a calculation with all the electrons."}, "notes": ["Sites are numbered by element in the order of the structure's list, and are given only where an element's atoms differ by 0.05 e or more.", "A Bader charge is not an oxidation state: in a salt it's usually smaller, and in an alloy it also counts how the atoms share the space.", "Our own script averages the atoms' charges, and gives any maximum of the density on a bond between two like atoms of a non-metal or metalloid to those atoms.", "Electrons between the atoms, as in an electride, count as an atom's unless the density has a maximum there.", "The values leave out spin–orbit coupling."], "caution": "The crystal's structure or ground state is in some doubt; see the notes after the results.", "values": {"mean_charges_e": {"Y": 1.74, "Pd": -0.9, "Sn": 0.06}, "charges_of_unlike_sites_e": {"Pd1": -0.92, "Pd2": -0.87}, "mean_basin_volumes_Å3": {"Y": 14.4, "Pd": 21.2, "Sn": 21.5}}, "structure": {"cell": {"a": 4.937, "b": 4.695, "c": 6.768, "beta": 94.41}, "sites": [["Y", "2e", 0.218, 0.25, 0.2388], ["Pd", "2e", 0.6858, 0.25, 0.033], ["Pd", "2e", 0.7436, 0.25, 0.4987], ["Sn", "2e", 0.263, 0.25, 0.7347]], "relaxed_in": "r²SCAN", "starting_structure": "a calculated one from the Open Quantum Materials Database"}, "ground_state": {"method": "r²SCAN", "program": "our DFT code", "energy_above_hull_meV_per_atom": 25, "magnetic_order": "none"}, "notes_on_the_results": {"notes": ["The remaining notes are on the crystal's structure and ground state.", "The crystal lies 25 meV per atom above another structure of this formula, one built by analogy with a form of YPt₂Sn, in space group P6_3/mmc."]}, "run_times": {"this_property": ["Our DFT code, r²SCAN single point with Bader charges (8 atoms, 560 k-points): 27 s on 16 vCPUs (Intel Xeon)."]}}